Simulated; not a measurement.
{"formula": "NH4HCO3", "space_group": "Pccn", "property": "electric field gradients and quadrupole couplings", "method": {"name": "r²SCAN+rVV10", "program": "dft", "known_error": "In our tests on 74 crystals, 83 quadrupole couplings of various elements lay typically 10% from the measured ones, and within 25% four times in five, though small ones can be far off."}, "notes": ["The gradients are for atoms at rest. Vzz is the tensor's principal value of largest size. A coupling is the size of eQVzz/h, for the isotope's tabulated quadrupole moment Q (Stone, IAEA, INDC(NDS)-0833, 2021). A site's number counts its element's sites in the structure's order.", "Our tests had no ²H, and no ¹⁴N in a molecule. Where water or a CH₃, NH₃ or NH₄ group turns, a measured coupling is an average, and can be far smaller.", "The remaining notes are on the crystal's structure and ground state.", "In a crystal of molecules, the gap in r²SCAN+rVV10 was typically 35 to 45% narrower than by G₀W₀ in our tests."], "caution": "Some of these results are doubtful; see the notes after them.", "values": {"sites": {"C": {"Vzz_1e21_V_per_m2": 2.79, "asymmetry": 0.58}, "H1": {"Vzz_1e21_V_per_m2": 2.17, "asymmetry": 0.18, "isotope": "2H", "quadrupole_coupling_size_MHz": 0.15, "highest_NQR_line_MHz": 0.119}, "H2": {"Vzz_1e21_V_per_m2": 2.9, "asymmetry": 0.02, "isotope": "2H", "quadrupole_coupling_size_MHz": 0.201, "highest_NQR_line_MHz": 0.152}, "H3": {"Vzz_1e21_V_per_m2": 2.45, "asymmetry": 0.01, "isotope": "2H", "quadrupole_coupling_size_MHz": 0.169, "highest_NQR_line_MHz": 0.127}, "H4": {"Vzz_1e21_V_per_m2": 2.66, "asymmetry": 0.01, "isotope": "2H", "quadrupole_coupling_size_MHz": 0.184, "highest_NQR_line_MHz": 0.138}, "H5": {"Vzz_1e21_V_per_m2": 2.7, "asymmetry": 0.01, "isotope": "2H", "quadrupole_coupling_size_MHz": 0.186, "highest_NQR_line_MHz": 0.14}, "O1": {"Vzz_1e21_V_per_m2": 11.5, "asymmetry": 0.86, "isotope": "17O", "quadrupole_coupling_size_MHz": 7.09, "highest_NQR_line_MHz": 1.92}, "O2": {"Vzz_1e21_V_per_m2": 13.2, "asymmetry": 0.36, "isotope": "17O", "quadrupole_coupling_size_MHz": 8.2, "highest_NQR_line_MHz": 2.4}, "O3": {"Vzz_1e21_V_per_m2": -11.9, "asymmetry": 0.98, "isotope": "17O", "quadrupole_coupling_size_MHz": 7.34, "highest_NQR_line_MHz": 1.95}, "N": {"Vzz_1e21_V_per_m2": -0.46, "asymmetry": 0.84, "Vzz_axis": "at 82° to the line to its nearest atom, an H", "isotope": "14N", "quadrupole_coupling_size_MHz": 0.225, "highest_NQR_line_MHz": 0.216}}}, "structure": {"cell": {"a": 6.93, "b": 10.649, "c": 8.657}, "sites": [["C", "8e", 0.0084, 0.2453, 0.1582], ["H", "8e", 0.0259, 0.7296, 0.1212], ["H", "8e", 0.1248, 0.5298, 0.8684], ["H", "8e", 0.1629, 0.5589, 0.4522], ["H", "8e", 0.1892, 0.0696, 0.8402], ["H", "8e", 0.197, 0.0651, 0.5123], ["O", "8e", 0.0165, 0.6923, 0.4709], ["O", "8e", 0.0415, 0.6775, 0.2186], ["O", "8e", 0.0739, 0.1448, 0.6762], ["N", "8e", 0.2424, 0.012, 0.4192]], "relaxed_in": "r²SCAN+rVV10", "starting_structure": "a measured one from the Crystallography Open Database"}, "ground_state": {"method": "r²SCAN+rVV10", "program": "dft", "energy_above_hull_meV_per_atom": 0, "magnetic_order": "none"}, "notes_on_the_results": {"notes": ["By Löwdin's projections, N's p orbital along the axis of Vzz holds 1.43 electrons, and the two across it 1.41 each on average. These counts move charge from anions to cations, so they compare only between sites with like neighbours, and to about 0.03 electron. In our tests an imbalance of under 0.2 electron followed the gradient poorly.", "Where the asymmetry is near 1, Vzz's sign and axis say little.", "The remaining notes are on the crystal's structure and ground state.", "Its volume ends 6% smaller than in the measured structure from which it began. The calculation leaves out thermal and zero-point expansion."]}, "run_times": {"this_property": ["r²SCAN+rVV10 single point with electric field gradients (80 atoms, 72 k-points): 12 s on 16 vCPUs (AMD EPYC).", "r²SCAN+rVV10 single point (80 atoms, 72 k-points): 35 s on 16 vCPUs (Intel Xeon).", "Together these used 13 vCPU-minutes."]}}